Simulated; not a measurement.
{"formula": "Nb4NiRh4", "space_group": "I4/mmm", "property": "relaxed structure and formation energy", "method": {"name": "r²SCAN", "program": "dft", "known_error": "On alloys and other crystals with few anions or none in our tests, it missed measured formation enthalpies by 0.05 eV per atom and volumes by 1.5% on average. Its competing phases and elements may have used any of our builds. Put on one zero, their energies agreed within 0.13 meV per atom in nine of ten, but about one magnetic run in fifty ended in another state."}, "notes": ["A learned potential took the relaxation's first steps, and DFT finished it. No distortion of lower symmetry was looked for, except any that an order of spins or orbitals brings, so the crystal may be unstable against one.", "The hull is built from a list of measured and predicted phases of these elements, in the same method. Most of those were relaxed by a learned potential and then loosely by DFT, which in a few left the potential's cell as it was.", "In our tests the cohesive energies of 22 transition metals missed by 0.4 eV per atom on average, and a compound carries its elements' errors in proportion.", "The states at the Fermi level are averaged over about 0.1 eV.", "The formation energy is relative to bcc Nb, ferromagnetic fcc Ni and fcc Rh.", "Our list of phases has no other structure of this formula, so none was compared."], "caution": "Some of these results are doubtful; see the notes after them.", "values": {"formation_energy_eV_per_atom": -0.383, "energy_above_hull_meV_per_atom": 53, "cohesive_energy_eV_per_atom": 6.18, "band_gap_eV": 0.0, "states_at_fermi_level_per_eV_per_atom": 0.99, "unenhanced_sommerfeld_coefficient_mJ_per_K2_per_mol_of_atoms": 2.34, "density_g_per_cm3": 10.24, "volume_Å3_per_atom": 15.17, "magnetic_order": "none", "dimensions_of_bonding": 3, "is_polar": false, "nearest_neighbours_Å": {"Nb–Ni": 2.67, "Nb–Rh": 2.67}, "neighbours": {"Nb": "6 Rh (4 at 2.67 and 2 at 2.90 Å), 1 Ni at 2.67 Å and 5 Nb (4 at 2.93 and 1 at 3.18 Å) [cuboctahedron]", "Ni": "4 Nb at 2.67 Å and 8 Rh at 2.70 Å [cuboctahedron]", "Rh": "6 Nb (4 at 2.67 and 2 at 2.90 Å), 2 Ni at 2.70 Å and 4 Rh (2 at 2.74 and 2 at 2.85 Å) [cuboctahedron]"}, "shortest_distances_of_other_pairs_Å": {"Ni–Ni": 3.76}, "lowest_mixture_of_other_formulas": [{"formula": "NbRh", "space_group": "P4/mmm", "share_of_atoms": 0.778, "formation_energy_eV_per_atom": -0.452, "structure_is_from": "the Materials Project"}, {"formula": "NbNi3", "space_group": "Pmmn", "share_of_atoms": 0.148, "formation_energy_eV_per_atom": -0.281, "structure_is_from": "the Materials Project"}, {"formula": "NbRh3", "space_group": "P6_3/mmc", "share_of_atoms": 0.074, "formation_energy_eV_per_atom": -0.582, "structure_is_from": "the Materials Project"}], "energy_above_that_mixture_meV_per_atom": 53}, "structure": {"cell": {"a": 8.518, "c": 3.764}, "sites": [["Nb", "8i", 0.3136, 0, 0], ["Ni", "2a", 0, 0, 0], ["Rh", "8h", 0.339, 0.339, 0]], "relaxed_in": "r²SCAN", "before_relaxation": {"source": "a calculated one from the Alexandria database", "space_group": "I4/mmm", "cell": {"a": 8.575, "c": 3.823}, "sites": [["Nb", "8i", 0.3147, 0, 0], ["Ni", "2a", 0, 0, 0], ["Rh", "8h", 0.3385, 0.3385, 0]]}}, "notes_on_the_results": {"notes": ["In a separate calculation of its elastic constants at 0 K, a strain lowered the structure's energy, so it came out mechanically unstable. These values are for it undistorted.", "No lower state came from starting with parallel or opposed spins."]}, "run_times": {"relaxation_and_ground_state": ["The learned potential PET-OMat, first guess at the structure, which DFT may not use (9 atoms): 12 s on 4 vCPUs (AMD EPYC).", "r²SCAN single point, 10 runs (9 atoms): from 10 s (360 k-points, light settings) to 27 s (320 k-points, spin-polarised, light settings) on 4 vCPUs (Intel Xeon), summing to 3.1 min.", "r²SCAN single point, 6 runs (spin-polarised, light settings): from 7 s to 26 s (both of those: 18 atoms, 160 k-points) on 16 vCPUs, summing to 90 s.", "r²SCAN relaxation (9 atoms, 320 k-points, 5 steps): 20 s on 4 vCPUs (Intel Xeon).", "r²SCAN single point with band energies (9 atoms, 375 k-points, bands at 159 k-points): 6 s on 16 vCPUs (AMD EPYC).", "Together these used 40 vCPU-minutes."]}}